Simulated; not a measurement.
{"formula": "CaAg2Al3", "space_group": "P6/mmm", "property": "orbital make-up of the electronic states", "method": {"name": "r²SCAN, with Löwdin's projections of the states", "program": "our DFT code", "known_error": "In our tests on 61 crystals, our DFT code and VASP agreed within 0.05 eV on a centre and 1 point on a share nine times in ten, but another choice of orbitals often changes a share by 10 to 60% of itself, and typically moves a centre by 0.1 eV, or by 0.3 for an early metal's d and 0.7 for a metal's p."}, "notes": ["Our DFT code projects the states on free atoms' orbitals, made orthogonal by Löwdin's method, and our own script averages over energy, so counts and shares are approximate.", "A shell's centre is the mean energy of the middle 80% of its filled states, over all its element's atoms, and its marks are the means around their 10% and 90% points. Its count includes its share of the bonds, so a formally empty shell has one too.", "Energies are from the Fermi level, and states are counted down to −12 eV, or −17 for Al 3p. A shell may have gaps between its marks, so its centre is a mean and needn't be a level. Weight in a distant band can pull a mark far out, and the centre too.", "Densities of states are of both spins, and are converged to about 5%, except beside narrow peaks and in dips. Those at the Fermi level are averaged over about 0.1 eV, so beside a steep edge they take in its tail.", "The rest of the states lies in shells that aren't named, such as most elements' outer s, or in no orbital, as between the atoms. Most metals' empty p shells aren't projected on, so their neighbours' counts and shares take in part of that weight.", "The empty d shell of Ca is projected on for the shares, and not for the counts.", "The d shell of Ca is wide enough to take in part of the neighbours' states, so its weight at the Fermi level can be too high."], "values": {"filled_shells": {"Ag 4d": {"electrons_per_atom": 9.8, "centre_eV": -5.85, "lower_mark_eV": -6.7, "upper_mark_eV": -4.7}, "Al 3p": {"electrons_per_atom": 2.7, "centre_eV": -3.21, "lower_mark_eV": -7.4, "upper_mark_eV": -0.6}}, "states_at_the_fermi_level_per_eV_per_atom": 0.25, "mean_states_per_eV_per_atom_in_ranges_from_the_fermi_level": {"−1.5 to 0 eV": 0.36, "−0.3 to 0 eV": 0.28, "0 to 0.3 eV": 0.22, "0 to 1.5 eV": 0.28}, "shares_at_the_fermi_level_percent": {"Al 3p": 57, "Ca 3d": 19, "Ag 4d": 6, "the rest": 18}, "states_at_the_fermi_level_per_eV_per_atom_of_its_element": {"Ca 3d": 0.29, "Ag 4d": 0.045, "Al 3p": 0.29}}, "structure": {"cell": {"a": 5.505, "c": 4.387}, "sites": [["Ca", "1a", 0, 0, 0], ["Ag", "2c", "1/3", "2/3", 0], ["Al", "3g", 0.5, 0, 0.5]], "relaxed_in": "r²SCAN", "starting_structure": "a calculated one from the Alexandria database"}, "ground_state": {"method": "r²SCAN", "program": "our DFT code", "energy_above_hull_meV_per_atom": 0, "magnetic_order": "none"}, "notes_on_the_results": {"notes": ["Within 1.5 eV of the Fermi level the density of states, per eV and atom and averaged over about 0.1 eV, is highest (0.46) at −0.90 eV. Within 1.5 eV of the Fermi level it is lowest (0.19) at +0.40 eV."]}, "run_times": {"this_property": ["Our DFT code, r²SCAN single point with density of states, 2 runs (6 atoms, 8×8×8 k-mesh, 2,940-point k-mesh for the density of states): 18 to 19 s each on 4 vCPUs (AMD EPYC).", "Of these, the runs added for the analysis of the shells (methods run: r²SCAN) used 72 vCPU-seconds.", "Of these, the runs added for the analysis of the Fermi level (methods run: r²SCAN) used 76 vCPU-seconds.", "A calculation may also rest on runs that weren't added for it."]}}